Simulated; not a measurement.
{"material": "amorphous Hf₁O₁.₇₁N₀.₁₉ on GaSb", "family": "amorphous insulators on silicon, germanium and other cubic channels", "design": {"channel": "GaSb", "host": "Hf", "guest": "Hf", "share": 0.3, "nitrogen": 0.1}, "what": "one periodic stack of amorphous Hf₁O₁.₇₁N₀.₁₉ and GaSb(001), with two interfaces", "formula": "Ga48Hf53N12O100Sb40", "method": "A stack is periodic, with two abrupt interfaces on GaSb(001), and has no native oxide, interlayer, hydrogen or fixed charge. Both of the channel's faces end in Ga. The insulator has just enough extra anions to take the electrons of the faces' cut bonds. The insulator was melted and quenched between the faces by the learned potential PET-MAD, with every mass set to 25 u, under restraints that keep the channel whole, its back bonds free of anions, the anions apart and the film unpolarised. Then r²SCAN relaxed it for up to about eight steps at one k-point, with the channel's inner planes held, and lined up the two sides by the potentials at their atoms. The insulator's edges are medians over 6 cells of the glass alone, which PET-MAD quenched and r²SCAN relaxed. They are from PBE0 with 1/ε∞ of exact exchange, in one snapshot of PET-MAD's zero-point and 300 K vibrations. The channel's edges are HSE06's at r²SCAN's lattice, with the valence edge raised as spin–orbit coupling raises r²SCAN's. The code is our DFT code, but for the channel's lattice and spin–orbit shift and the glass's ε∞, which are VASP's.", "check_against_measurements": {"summary": "This method failed its check, against internal photoemission from one group on 12 channels and photoemission from seven groups on silicon. Between channels, a change in the insulator's conduction edge over the channel's valence edge was 0.68 eV off (root mean square), where 0.5 was allowed and predicting no change gives 0.70. A change of insulator was 0.69 eV off for electrons, against 0.64, and 0.87 for holes, against 0.92. Without silica, both were about twice as far off as predicting no change. Against internal photoemission, the conduction edges of insulators other than silica lay 0.5 eV too low on silicon, on average, and 0.5 eV too high on germanium. Barriers for holes were 0.7 eV too high on average, and Al₂O₃'s and HfO₂'s on silicon 0.9 to 2.3 eV too high. Nine of the alloy channels weren't compared, SiGe among them. The channel's gap, which the barrier for electrons subtracts, is unchecked, as are the density, the permittivity and the bonds.", "properties": {}}, "caveats": ["The potential feels no long-range field, and it sets where the ions near the interface end up, and so the interface's dipole. Melting eight pairs again in r²SCAN moved their mean barriers by up to 0.7 eV, and the standard errors leave that out.", "A stack has a gap if r²SCAN gives it over 0.3 eV at its one k-point. The others are averaged in, and the mean is unsound if they are the majority.", "By our own rule, a cell is partly crystallised if its cations' strongest Bragg peak is over half a perfect crystal's. Glassy ones have 0.15 to 0.4 of it, and some lie between.", "The hybrid's gaps of these glasses can miss those of real films by about 2 eV either way. Silica's is 9.9 eV against a measured 8.9 (Afanas'ev and Stesmans, 2000)."], "this_stack": {"electron_barrier_ev": 2.147, "hole_barrier_ev": 2.634, "r2scan_gap_at_one_k_point_ev": 1.096}, "mean_of_all_stacks": {"electron_barrier_ev": 2.028, "hole_barrier_ev": 2.752, "percent_with_a_gap": 90.0}, "partly_crystallised": false, "strongest_bragg_peak_of_the_cations": 0.207, "mean_atom_of_the_channel_faces": {"bonds_to_insulator_anions": 2.0, "bonds_to_insulator_cations": 0.0, "bonds_along_the_face": 0.0, "share_with_under_four_bonds": 0.062}, "largest_force_left_ev_angstrom": 0.054, "quench_ps": 13.8, "structure_from_learned_potential": {"lattice_angstrom": [[12.272, 0.0, 0.0], [0.0, 12.272, 0.0], [0.0, 0.0, 32.228]], "sites_fractional": [["Ga", 0.0162, 0.02, 0.4759], ["Ga", 0.2132, 0.2517, 0.4733], ["Ga", 0.9769, 0.5231, 0.466], ["Ga", 0.2198, 0.6844, 0.4876], ["Ga", 0.5468, 0.0476, 0.4836], ["Ga", 0.7427, 0.2273, 0.4718], ["Ga", 0.5576, 0.5596, 0.4855], ["Ga", 0.7407, 0.7646, 0.4818], ["Sb", 0.1059, 0.3824, 0.4234], ["Sb", 0.3794, 0.1388, 0.4365], ["Sb", 0.1359, 0.8653, 0.4377], ["Sb", 0.3851, 0.6244, 0.4357], ["Sb", 0.6339, 0.3893, 0.4343], ["Sb", 0.8743, 0.1141, 0.4237], ["Sb", 0.6235, 0.892, 0.4317], ["Sb", 0.8619, 0.6552, 0.4239], ["Ga", 0.9959, 0.2455, 0.3784], ["Ga", 0.2573, 0.0015, 0.3863], ["Ga", 0.0087, 0.7625, 0.3814], ["Ga", 0.2538, 0.5013, 0.3826], ["Ga", 0.5033, 0.2601, 0.3847], ["Ga", 0.7468, 0.9943, 0.3785], ["Ga", 0.4989, 0.7556, 0.384], ["Ga", 0.7524, 0.5032, 0.3811], ["Sb", 0.125, 0.125, 0.3332], ["Sb", 0.375, 0.375, 0.3332], ["Sb", 0.125, 0.625, 0.3332], ["Sb", 0.375, 0.875, 0.3332], ["Sb", 0.625, 0.125, 0.3332], ["Sb", 0.875, 0.375, 0.3332], ["Sb", 0.625, 0.625, 0.3332], ["Sb", 0.875, 0.875, 0.3332], ["Ga", 0.0, 0.0, 0.2856], ["Ga", 0.25, 0.25, 0.2856], ["Ga", 0.0, 0.5, 0.2856], ["Ga", 0.25, 0.75, 0.2856], ["Ga", 0.5, 0.0, 0.2856], ["Ga", 0.75, 0.25, 0.2856], ["Ga", 0.5, 0.5, 0.2856], ["Ga", 0.75, 0.75, 0.2856], ["Sb", 0.125, 0.375, 0.238], ["Sb", 0.375, 0.125, 0.238], ["Sb", 0.125, 0.875, 0.238], ["Sb", 0.375, 0.625, 0.238], ["Sb", 0.625, 0.375, 0.238], ["Sb", 0.875, 0.125, 0.238], ["Sb", 0.625, 0.875, 0.238], ["Sb", 0.875, 0.625, 0.238], ["Ga", 0.0, 0.25, 0.1904], ["Ga", 0.25, 0.0, 0.1904], ["Ga", 0.0, 0.75, 0.1904], ["Ga", 0.25, 0.5, 0.1904], ["Ga", 0.5, 0.25, 0.1904], ["Ga", 0.75, 0.0, 0.1904], ["Ga", 0.5, 0.75, 0.1904], ["Ga", 0.75, 0.5, 0.1904], ["Sb", 0.125, 0.125, 0.1428], ["Sb", 0.375, 0.375, 0.1428], ["Sb", 0.125, 0.625, 0.1428], ["Sb", 0.375, 0.875, 0.1428], ["Sb", 0.625, 0.125, 0.1428], ["Sb", 0.875, 0.375, 0.1428], ["Sb", 0.625, 0.625, 0.1428], ["Sb", 0.875, 0.875, 0.1428], ["Ga", 0.002, 0.9965, 0.0947], ["Ga", 0.258, 0.2414, 0.0968], ["Ga", 0.9949, 0.5025, 0.094], ["Ga", 0.2528, 0.753, 0.0946], ["Ga", 0.5033, 0.9978, 0.0899], ["Ga", 0.749, 0.2507, 0.0955], ["Ga", 0.5025, 0.4999, 0.0973], ["Ga", 0.757, 0.7466, 0.0901], ["Sb", 0.1321, 0.3712, 0.0557], ["Sb", 0.3701, 0.1284, 0.0408], ["Sb", 0.1319, 0.878, 0.044], ["Sb", 0.3865, 0.6267, 0.0506], ["Sb", 0.6255, 0.3818, 0.0469], ["Sb", 0.8787, 0.1309, 0.049], ["Sb", 0.6299, 0.8702, 0.038], ["Sb", 0.891, 0.6274, 0.0389], ["Ga", 0.0128, 0.2585, 0.0052], ["Ga", 0.2026, 0.0481, 0.9921], ["Ga", 0.0863, 0.7017, 0.9951], ["Ga", 0.2608, 0.4891, 0.01], ["Ga", 0.4713, 0.293, 0.0012], ["Ga", 0.7966, 0.977, 0.001], ["Ga", 0.5023, 0.7279, 0.9919], ["Ga", 0.7225, 0.5304, 0.9986], ["N", 0.9783, 0.0167, 0.5344], ["O", 0.7925, 0.8171, 0.5338], ["O", 0.8457, 0.0473, 0.794], ["N", 0.4034, 0.7479, 0.9485], ["O", 0.0338, 0.104, 0.6836], ["O", 0.1115, 0.5672, 0.489], ["O", 0.2567, 0.2293, 0.9014], ["O", 0.0974, 0.1577, 0.4898], ["O", 0.383, 0.1561, 0.7656], ["N", 0.2552, 0.6858, 0.8885], ["O", 0.2157, 0.3874, 0.6906], ["Hf", 0.137, 0.9814, 0.5654], ["Hf", 0.3029, 0.7528, 0.8343], ["O", 0.8704, 0.4973, 0.5052], ["O", 0.7195, 0.8479, 0.8219], ["N", 0.1697, 0.578, 0.9787], ["Hf", 0.2395, 0.0884, 0.7665], ["O", 0.2893, 0.2439, 0.6377], ["O", 0.583, 0.7007, 0.8848], ["Hf", 0.9745, 0.0046, 0.8331], ["O", 0.6297, 0.6417, 0.9766], ["N", 0.2445, 0.8631, 0.5508], ["O", 0.9604, 0.8631, 0.7857], ["O", 0.8611, 0.4033, 0.8633], ["O", 0.8682, 0.0708, 0.8748], ["Hf", 0.954, 0.5879, 0.7387], ["O", 0.3476, 0.4512, 0.7709], ["O", 0.4395, 0.0982, 0.8714], ["O", 0.7441, 0.6559, 0.6753], ["Hf", 0.315, 0.9512, 0.6655], ["O", 0.8878, 0.9787, 0.9574], ["O", 0.3283, 0.5767, 0.6759], ["O", 0.4516, 0.3915, 0.6895], ["Hf", 0.5326, 0.1607, 0.7494], ["O", 0.7055, 0.5712, 0.5939], ["O", 0.6509, 0.1441, 0.5077], ["O", 0.8274, 0.7258, 0.7411], ["O", 0.082, 0.0419, 0.8852], ["O", 0.025, 0.3627, 0.5423], ["Hf", 0.5514, 0.1974, 0.8465], ["N", 0.095, 0.772, 0.9416], ["Hf", 0.194, 0.3892, 0.7595], ["Hf", 0.7891, 0.504, 0.652], ["Hf", 0.5678, 0.4619, 0.5857], ["O", 0.6474, 0.6697, 0.5117], ["O", 0.8233, 0.6715, 0.8724], ["O", 0.5277, 0.2936, 0.7947], ["O", 0.9467, 0.8925, 0.6955], ["O", 0.4971, 0.9551, 0.5233], ["Hf", 0.4209, 0.6188, 0.9041], ["O", 0.6667, 0.9037, 0.6641], ["Hf", 0.8528, 0.7507, 0.8153], ["Hf", 0.5626, 0.6947, 0.8206], ["Hf", 0.6057, 0.0355, 0.639], ["O", 0.5275, 0.1271, 0.6837], ["O", 0.0402, 0.3037, 0.6492], ["Hf", 0.3395, 0.4265, 0.6451], ["Hf", 0.1553, 0.5699, 0.9171], ["O", 0.9375, 0.3587, 0.9745], ["O", 0.196, 0.0042, 0.6248], ["O", 0.2433, 0.6334, 0.5431], ["O", 0.5161, 0.2876, 0.9454], ["Hf", 0.3685, 0.3447, 0.9203], ["O", 0.5141, 0.4868, 0.5306], ["O", 0.921, 0.0289, 0.625], ["O", 0.9839, 0.5851, 0.9155], ["O", 0.283, 0.9241, 0.7647], ["O", 0.0811, 0.7021, 0.7285], ["Hf", 0.4273, 0.5488, 0.7277], ["O", 0.9585, 0.247, 0.9024], ["Hf", 0.1127, 0.8458, 0.7597], ["O", 0.6309, 0.2795, 0.719], ["O", 0.9987, 0.186, 0.8268], ["O", 0.2127, 0.4208, 0.5997], ["Hf", 0.7098, 0.6529, 0.9183], ["Hf", 0.8994, 0.1996, 0.653], ["O", 0.6422, 0.4702, 0.8481], ["Hf", 0.8421, 0.2327, 0.8509], ["O", 0.2613, 0.0796, 0.6993], ["N", 0.2963, 0.7723, 0.6329], ["O", 0.6304, 0.1114, 0.8], ["O", 0.7481, 0.4879, 0.936], ["O", 0.9204, 0.5949, 0.802], ["O", 0.1747, 0.3554, 0.819], ["O", 0.8094, 0.8004, 0.6151], ["O", 0.6961, 0.3515, 0.5637], ["O", 0.8789, 0.2261, 0.5885], ["O", 0.5932, 0.7738, 0.7585], ["O", 0.4497, 0.8174, 0.8145], ["O", 0.3038, 0.4881, 0.9092], ["Hf", 0.994, 0.1946, 0.5401], ["O", 0.1637, 0.7625, 0.8061], ["Hf", 0.259, 0.8198, 0.9286], ["Hf", 0.919, 0.0296, 0.7372], ["Hf", 0.5602, 0.2821, 0.6573], ["O", 0.5658, 0.1713, 0.5997], ["O", 0.6489, 0.4153, 0.6445], ["Hf", 0.4807, 0.4503, 0.814], ["O", 0.8359, 0.3484, 0.6748], ["O", 0.2186, 0.1224, 0.8295], ["O", 0.7186, 0.6409, 0.803], ["O", 0.7742, 0.9464, 0.7298], ["O", 0.8968, 0.463, 0.6066], ["N", 0.4242, 0.6074, 0.8391], ["Hf", 0.7101, 0.1805, 0.5719], ["Hf", 0.4427, 0.8494, 0.7511], ["O", 0.8581, 0.173, 0.7182], ["O", 0.8106, 0.7546, 0.9464], ["O", 0.7264, 0.1678, 0.6427], ["N", 0.7883, 0.4928, 0.7424], ["Hf", 0.6776, 0.6311, 0.7365], ["O", 0.5381, 0.9863, 0.7518], ["Hf", 0.1673, 0.2232, 0.6799], ["O", 0.5143, 0.4972, 0.924], ["O", 0.4285, 0.8497, 0.6893], ["Hf", 0.6951, 0.7253, 0.5757], ["O", 0.0734, 0.0177, 0.7685], ["O", 0.1211, 0.1666, 0.5783], ["Hf", 0.1755, 0.7313, 0.5897], ["O", 0.9431, 0.8503, 0.8625], ["O", 0.4502, 0.5561, 0.6143], ["Hf", 0.7797, 0.3222, 0.7332], ["O", 0.8449, 0.2522, 0.5145], ["O", 0.1651, 0.2322, 0.7434], ["Hf", 0.8542, 0.3994, 0.5507], ["Hf", 0.7901, 0.4874, 0.813], ["Hf", 0.9409, 0.4213, 0.9188], ["O", 0.5377, 0.637, 0.693], ["O", 0.0642, 0.5691, 0.5791], ["Hf", 0.944, 0.7521, 0.9127], ["Hf", 0.1552, 0.4796, 0.5425], ["Hf", 0.2675, 0.2328, 0.5769], ["O", 0.7287, 0.0147, 0.5825], ["N", 0.0483, 0.8582, 0.5969], ["O", 0.4716, 0.3422, 0.8689], ["N", 0.5512, 0.5495, 0.7712], ["O", 0.3431, 0.6959, 0.7415], ["O", 0.4431, 0.982, 0.6224], ["O", 0.3116, 0.0865, 0.556], ["Hf", 0.794, 0.8188, 0.6827], ["O", 0.2599, 0.9938, 0.9422], ["N", 0.6857, 0.2445, 0.8777], ["Hf", 0.2205, 0.7011, 0.6886], ["O", 0.0956, 0.4097, 0.8988], ["O", 0.1327, 0.6269, 0.6462], ["O", 0.174, 0.8696, 0.6937], ["Hf", 0.2874, 0.0612, 0.8819], ["O", 0.2884, 0.8941, 0.8708], ["Hf", 0.6259, 0.388, 0.9043], ["Hf", 0.8724, 0.9268, 0.5773], ["Hf", 0.6884, 0.9618, 0.7815], ["O", 0.5521, 0.7657, 0.5985], ["Hf", 0.0515, 0.4804, 0.6336], ["Hf", 0.4549, 0.7022, 0.6428], ["Hf", 0.0509, 0.9506, 0.6527], ["Hf", 0.1195, 0.2596, 0.8605], ["O", 0.0648, 0.4758, 0.7501], ["O", 0.9462, 0.5433, 0.6768], ["O", 0.8006, 0.3173, 0.796], ["O", 0.4573, 0.3471, 0.6085], ["O", 0.3461, 0.3767, 0.983], ["O", 0.0811, 0.1395, 0.9734], ["Hf", 0.3875, 0.9452, 0.5648], ["O", 0.2456, 0.3263, 0.5245], ["Hf", 0.9721, 0.089, 0.9254]]}, "structure_after_r2scan": {"lattice_angstrom": [[12.272, 0.0, 0.0], [0.0, 12.272, 0.0], [0.0, 0.0, 32.228]], "sites_fractional": [["Ga", 0.0119, 0.0116, 0.4715], ["Ga", 0.2097, 0.2407, 0.4735], ["Ga", 0.9851, 0.529, 0.4689], ["Ga", 0.2325, 0.6898, 0.5007], ["Ga", 0.5364, 0.0316, 0.4842], ["Ga", 0.7342, 0.2172, 0.4703], ["Ga", 0.5462, 0.5478, 0.4834], ["Ga", 0.7324, 0.7529, 0.4789], ["Sb", 0.1075, 0.3824, 0.4264], ["Sb", 0.3759, 0.1316, 0.4367], ["Sb", 0.1387, 0.8642, 0.4353], ["Sb", 0.3768, 0.628, 0.439], ["Sb", 0.6323, 0.3856, 0.4337], ["Sb", 0.8703, 0.1121, 0.4223], ["Sb", 0.6205, 0.8872, 0.4307], ["Sb", 0.8657, 0.6522, 0.4244], ["Ga", 0.9963, 0.247, 0.3793], ["Ga", 0.252, 0.9989, 0.385], ["Ga", 0.0096, 0.7652, 0.3808], ["Ga", 0.253, 0.5019, 0.3839], ["Ga", 0.5005, 0.257, 0.385], ["Ga", 0.7442, 0.9914, 0.3776], ["Ga", 0.4943, 0.7524, 0.3843], ["Ga", 0.7531, 0.5019, 0.3814], ["Sb", 0.125, 0.125, 0.3332], ["Sb", 0.375, 0.375, 0.3332], ["Sb", 0.125, 0.625, 0.3332], ["Sb", 0.375, 0.875, 0.3332], ["Sb", 0.625, 0.125, 0.3332], ["Sb", 0.875, 0.375, 0.3332], ["Sb", 0.625, 0.625, 0.3332], ["Sb", 0.875, 0.875, 0.3332], ["Ga", 0.0, 0.0, 0.2856], ["Ga", 0.25, 0.25, 0.2856], ["Ga", 0.0, 0.5, 0.2856], ["Ga", 0.25, 0.75, 0.2856], ["Ga", 0.5, 0.0, 0.2856], ["Ga", 0.75, 0.25, 0.2856], ["Ga", 0.5, 0.5, 0.2856], ["Ga", 0.75, 0.75, 0.2856], ["Sb", 0.125, 0.375, 0.238], ["Sb", 0.375, 0.125, 0.238], ["Sb", 0.125, 0.875, 0.238], ["Sb", 0.375, 0.625, 0.238], ["Sb", 0.625, 0.375, 0.238], ["Sb", 0.875, 0.125, 0.238], ["Sb", 0.625, 0.875, 0.238], ["Sb", 0.875, 0.625, 0.238], ["Ga", 0.0, 0.25, 0.1904], ["Ga", 0.25, 0.0, 0.1904], ["Ga", 0.0, 0.75, 0.1904], ["Ga", 0.25, 0.5, 0.1904], ["Ga", 0.5, 0.25, 0.1904], ["Ga", 0.75, 0.0, 0.1904], ["Ga", 0.5, 0.75, 0.1904], ["Ga", 0.75, 0.5, 0.1904], ["Sb", 0.125, 0.125, 0.1428], ["Sb", 0.375, 0.375, 0.1428], ["Sb", 0.125, 0.625, 0.1428], ["Sb", 0.375, 0.875, 0.1428], ["Sb", 0.625, 0.125, 0.1428], ["Sb", 0.875, 0.375, 0.1428], ["Sb", 0.625, 0.625, 0.1428], ["Sb", 0.875, 0.875, 0.1428], ["Ga", 0.0049, 0.9919, 0.0947], ["Ga", 0.2592, 0.2388, 0.0962], ["Ga", 0.9959, 0.4994, 0.0938], ["Ga", 0.2536, 0.7517, 0.0937], ["Ga", 0.5021, 0.9952, 0.0898], ["Ga", 0.7485, 0.2503, 0.0955], ["Ga", 0.5037, 0.4981, 0.0969], ["Ga", 0.7563, 0.7461, 0.0896], ["Sb", 0.1268, 0.3614, 0.0548], ["Sb", 0.3642, 0.1189, 0.0394], ["Sb", 0.1242, 0.8655, 0.0421], ["Sb", 0.3799, 0.616, 0.0496], ["Sb", 0.6224, 0.376, 0.0456], ["Sb", 0.8767, 0.1246, 0.0506], ["Sb", 0.6204, 0.8614, 0.0375], ["Sb", 0.8886, 0.6199, 0.0376], ["Ga", 0.0113, 0.2415, 0.0042], ["Ga", 0.1951, 0.0296, 0.9902], ["Ga", 0.0742, 0.6843, 0.9918], ["Ga", 0.2551, 0.4758, 0.0082], ["Ga", 0.4658, 0.2848, 0.0012], ["Ga", 0.7836, 0.9758, 0.004], ["Ga", 0.4962, 0.7117, 0.9902], ["Ga", 0.722, 0.5203, 0.9968], ["N", 0.9723, 0.9976, 0.5307], ["O", 0.7785, 0.8049, 0.5314], ["O", 0.832, 0.0264, 0.792], ["N", 0.3938, 0.7289, 0.9472], ["O", 0.0264, 0.0905, 0.6763], ["O", 0.1167, 0.5726, 0.4942], ["O", 0.244, 0.2041, 0.8996], ["O", 0.0898, 0.1497, 0.4875], ["O", 0.3648, 0.1463, 0.76], ["N", 0.2451, 0.6633, 0.8871], ["O", 0.2177, 0.3617, 0.6896], ["Hf", 0.1283, 0.9474, 0.5584], ["Hf", 0.2897, 0.7311, 0.8325], ["O", 0.8741, 0.4901, 0.5051], ["O", 0.706, 0.8283, 0.8193], ["N", 0.1651, 0.5637, 0.9752], ["Hf", 0.2238, 0.0718, 0.7628], ["O", 0.2783, 0.2245, 0.6306], ["O", 0.5725, 0.6909, 0.8811], ["Hf", 0.9585, 0.9826, 0.8322], ["O", 0.6265, 0.6304, 0.9767], ["N", 0.2292, 0.8144, 0.5411], ["O", 0.9489, 0.8441, 0.7836], ["O", 0.85, 0.3822, 0.8613], ["O", 0.8568, 0.0503, 0.8736], ["Hf", 0.9448, 0.5701, 0.7367], ["O", 0.3366, 0.4333, 0.7688], ["O", 0.4261, 0.0824, 0.8704], ["O", 0.7327, 0.6425, 0.6734], ["Hf", 0.3008, 0.9324, 0.6612], ["O", 0.8685, 0.9766, 0.959], ["O", 0.3162, 0.5592, 0.6727], ["O", 0.4447, 0.3792, 0.6876], ["Hf", 0.5161, 0.1423, 0.7462], ["O", 0.6863, 0.5668, 0.5925], ["O", 0.6422, 0.1314, 0.5061], ["O", 0.8176, 0.7075, 0.7396], ["O", 0.0702, 0.0213, 0.8833], ["O", 0.0199, 0.3443, 0.5436], ["Hf", 0.54, 0.1768, 0.8437], ["N", 0.0789, 0.7602, 0.9401], ["Hf", 0.1846, 0.3669, 0.756], ["Hf", 0.7795, 0.4901, 0.6511], ["Hf", 0.5625, 0.447, 0.5834], ["O", 0.6359, 0.66, 0.5089], ["O", 0.8089, 0.6412, 0.8688], ["O", 0.5144, 0.2741, 0.7933], ["O", 0.9337, 0.8759, 0.6924], ["O", 0.49, 0.9321, 0.5235], ["Hf", 0.4179, 0.6029, 0.9024], ["O", 0.6515, 0.8882, 0.6603], ["Hf", 0.8389, 0.7313, 0.8125], ["Hf", 0.5513, 0.6793, 0.818], ["Hf", 0.5893, 0.0176, 0.6335], ["O", 0.5166, 0.1095, 0.6797], ["O", 0.0311, 0.2908, 0.6465], ["Hf", 0.334, 0.4075, 0.641], ["Hf", 0.1527, 0.5411, 0.9139], ["O", 0.9389, 0.3415, 0.9728], ["O", 0.1861, 0.9755, 0.6192], ["O", 0.2518, 0.5984, 0.5507], ["O", 0.5097, 0.2812, 0.9446], ["Hf", 0.3568, 0.3162, 0.9187], ["O", 0.5068, 0.4745, 0.5289], ["O", 0.9038, 0.0076, 0.623], ["O", 0.9833, 0.5602, 0.9114], ["O", 0.2698, 0.908, 0.7602], ["O", 0.0705, 0.6837, 0.7268], ["Hf", 0.4181, 0.5241, 0.7234], ["O", 0.9449, 0.2269, 0.9008], ["Hf", 0.0996, 0.8283, 0.7569], ["O", 0.6206, 0.2592, 0.7174], ["O", 0.987, 0.164, 0.8247], ["O", 0.1962, 0.4204, 0.6032], ["Hf", 0.6923, 0.6247, 0.9149], ["Hf", 0.8902, 0.1855, 0.6505], ["O", 0.634, 0.4504, 0.845], ["Hf", 0.8312, 0.2131, 0.8481], ["O", 0.248, 0.0619, 0.6943], ["N", 0.2832, 0.7535, 0.629], ["O", 0.6107, 0.0852, 0.7971], ["O", 0.7485, 0.4639, 0.9352], ["O", 0.9102, 0.5757, 0.7994], ["O", 0.1673, 0.3284, 0.8156], ["O", 0.7916, 0.7862, 0.6117], ["O", 0.6908, 0.3389, 0.562], ["O", 0.8716, 0.2064, 0.5866], ["O", 0.5842, 0.7662, 0.756], ["O", 0.4338, 0.7971, 0.8107], ["O", 0.3077, 0.4654, 0.9088], ["Hf", 0.9875, 0.176, 0.5383], ["O", 0.1513, 0.7481, 0.8044], ["Hf", 0.2457, 0.7974, 0.9271], ["Hf", 0.9024, 0.0094, 0.7359], ["Hf", 0.5594, 0.2629, 0.6539], ["O", 0.5547, 0.1547, 0.5955], ["O", 0.6426, 0.4015, 0.6432], ["Hf", 0.4682, 0.4337, 0.8115], ["O", 0.8291, 0.3319, 0.6731], ["O", 0.2081, 0.0972, 0.8263], ["O", 0.7057, 0.6223, 0.7998], ["O", 0.7578, 0.9267, 0.7271], ["O", 0.8827, 0.4507, 0.6044], ["N", 0.4148, 0.5891, 0.8376], ["Hf", 0.7015, 0.167, 0.569], ["Hf", 0.4234, 0.8284, 0.7473], ["O", 0.8484, 0.1532, 0.7153], ["O", 0.8029, 0.7207, 0.9431], ["O", 0.7119, 0.1614, 0.6396], ["N", 0.7758, 0.4756, 0.739], ["Hf", 0.6667, 0.6146, 0.7345], ["O", 0.5138, 0.9683, 0.7477], ["Hf", 0.1591, 0.2061, 0.6756], ["O", 0.5372, 0.503, 0.9199], ["O", 0.4132, 0.8277, 0.6852], ["Hf", 0.674, 0.7166, 0.5714], ["O", 0.0598, 0.9992, 0.7635], ["O", 0.1147, 0.1348, 0.5749], ["Hf", 0.1556, 0.6975, 0.5895], ["O", 0.9266, 0.8265, 0.8602], ["O", 0.4419, 0.5374, 0.6126], ["Hf", 0.7693, 0.3036, 0.7307], ["O", 0.8388, 0.2382, 0.5126], ["O", 0.1465, 0.2115, 0.7395], ["Hf", 0.8517, 0.3853, 0.5477], ["Hf", 0.7801, 0.4695, 0.8114], ["Hf", 0.9327, 0.3992, 0.9166], ["O", 0.5254, 0.6217, 0.6911], ["O", 0.0533, 0.5546, 0.5763], ["Hf", 0.9327, 0.7224, 0.9091], ["Hf", 0.156, 0.4604, 0.5431], ["Hf", 0.266, 0.1816, 0.5723], ["O", 0.7151, 0.0004, 0.5804], ["N", 0.0347, 0.8384, 0.5932], ["O", 0.4641, 0.3264, 0.8691], ["N", 0.5375, 0.5346, 0.7689], ["O", 0.3263, 0.678, 0.7387], ["O", 0.4286, 0.9624, 0.6177], ["O", 0.296, 0.0303, 0.5518], ["Hf", 0.7806, 0.8039, 0.679], ["O", 0.2504, 0.9729, 0.9404], ["N", 0.675, 0.223, 0.8745], ["Hf", 0.2098, 0.6845, 0.687], ["O", 0.0905, 0.3828, 0.896], ["O", 0.1166, 0.6111, 0.6458], ["O", 0.1601, 0.8514, 0.6902], ["Hf", 0.2753, 0.0375, 0.8797], ["O", 0.2783, 0.8711, 0.8693], ["Hf", 0.6207, 0.3672, 0.902], ["Hf", 0.8611, 0.9098, 0.5741], ["Hf", 0.6637, 0.9326, 0.7765], ["O", 0.5204, 0.758, 0.5906], ["Hf", 0.0381, 0.4635, 0.6307], ["Hf", 0.4398, 0.6833, 0.6401], ["Hf", 0.0378, 0.9351, 0.649], ["Hf", 0.11, 0.2353, 0.8575], ["O", 0.0575, 0.4573, 0.7473], ["O", 0.9355, 0.5264, 0.6752], ["O", 0.7926, 0.2992, 0.7932], ["O", 0.4563, 0.3306, 0.6074], ["O", 0.3381, 0.3604, 0.9812], ["O", 0.0745, 0.1214, 0.9718], ["Hf", 0.3845, 0.8889, 0.5631], ["O", 0.244, 0.2986, 0.5285], ["Hf", 0.9609, 0.0716, 0.9242]]}, "definitions": "The barrier for holes is the channel's valence edge less the insulator's, and that for electrons is the insulator's conduction edge less the channel's. By our own rule, the glass's valence edge passes over one filled level for every 20 anions, which in oxides usually puts it 0.2 to 0.7 eV under the highest, and with nitrogen can put it further. Its conduction edge passes over up to as many empty levels that are spread over fewer than ten atoms.", "run_times": ["r²SCAN and HSE06 on the channel's crystal in our DFT code (8 atoms): 64 s on 16 vCPUs (AMD EPYC).", "melt, quench and vibrations of the glass with PET-MAD, 6 runs (99 atoms): 1,754 to 2,446 s each on 4 vCPUs (AMD EPYC).", "r²SCAN relaxation of the glass in our DFT code, 6 runs (99 atoms): 129 to 827 s each on 16 vCPUs (AMD EPYC, Intel Xeon).", "levels of the glass in our DFT code, once with HSE06 and twice with dielectric-dependent PBE0, 6 runs (99 atoms): 423 to 873 s each on 16 vCPUs (AMD EPYC, Intel Xeon).", "melt and quench of the insulator on the channel with PET-MAD, 10 runs (253 atoms): 480 to 1,538 s each on 16 vCPUs (AMD EPYC, Intel Xeon).", "r²SCAN relaxation of the stack in our DFT code, 10 runs (253 atoms): 360 to 1,052 s each on 16 vCPUs (AMD EPYC, Intel Xeon)."]}